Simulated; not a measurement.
{"fragment": "RuCp", "formula": "RuC5H5", "covered_by": "Al*, 8 in the cell, or 7.4 a nm²", "abbreviations": {"Cp": "cyclopentadienyl, C5H5"}, "face": "RuAl(100)", "about": "Part of a network of reactions for the thermal atomic layer deposition of RuAl on itself. The slab was cut from the crystal at rev-vdW-DF2's lattice (a = 2.993 Å), and is 8.8 Å thick, with its lowest 57% of atoms held and Al outermost. In rev-vdW-DF2 it had the lowest surface energy of 8 endings of 5 low-index faces that aren't polar, each in its smallest cell, at chemical potentials midway between those of the film's equilibria with its two neighbouring solids. In rev-vdW-DF2's tests of this slab with Cl, CO and an adatom, a finer k-mesh than the energies' moved an energy of adsorption by up to 0.02 eV (0.9%), a wider cell (where the site was the same) by 0.02 eV (0.9%), and more held layers by 0.02 eV (1.2%), where the percentages are of those energies' mean size.", "method": "Plane-wave PAW DFT in our DFT code. rev-vdW-DF2 made the structures and vibrations, from starts that learned potentials proposed, and r²SCAN+rVV10, optB88-vdW and RPBE are single points on those structures. optB88-vdW is close kin to rev-vdW-DF2, so their agreement shows little. RPBE has no dispersion, so it binds large fragments too weakly, to the slab and to each other. A star marks what is adsorbed. Energies are electronic, with no zero-point energy unless they say so. PET-MAD ran with D3 dispersion. The slab is Al48Ru36, with its lowest 48 atoms held, in a cell of 1.07 nm² by 27.5 Å, with a dipole correction. Its k-mesh is 2×2 shifted for structures and 3×3 for energies, which are extrapolated from a Gaussian smearing of 0.2 eV. Each energy had a search for lower electronic states. rev-vdW-DF2's also tested for a magnet, and the other methods have spin only where it found one. In a bond or a structure the slab's atoms are marked (s) and the layer's (l), and z is from the slab's highest atom under the layer alone. Atoms count as bonded within 1.22 times the sum of their covalent radii plus 0.1 Å, and hollows of different stacking aren't told apart. Wavenumbers are with the slab held still, so by the reduced mass the stretch of a bond to one of its atoms is too low, by up to about half where that atom is much the lighter. The layer is held still too, so the stretch of a heavy atom's bond to one of its light atoms can be several times too low. The layer serves as the surface. Its atoms stay near their places in the lowest arrangement found in which all touch the slab, and none of the slab's moves by over about 1.8 Å. Each energy is taken against that layer alone. Whatever the equation names is added to the whole layer. Whether such a layer would form, or last at a process's temperature, isn't tested here.", "the_layer_alone_in_rev-vdW-DF2": {"copies_by_their_bonds": {"Al to 4 Al": 4, "Al to 4 Al and 1 Ru": 4}, "contacts_of_bonding_length_between_copies": {"Al–Al": 12}}, "known_errors": ["Against 9 binding energies of H, O and small molecules on Ru, Rh and Ir, derived from measurements, the mean absolute error was 0.33 eV (29% of the mean size) in rev-vdW-DF2, 0.49 (43%) in r²SCAN+rVV10, 0.33 (29%) in optB88-vdW and 0.29 (25%) in RPBE. In rev-vdW-DF2, all of them were too strong. RPBE's error is mostly that of NH₃ and two alkanes, which it binds too weakly or not at all. In rev-vdW-DF2, 7 differences between them of over 0.2 eV (0.61 on average) were 25% off, and 100% had the right sign. So rev-vdW-DF2 missed our pass mark (0.2 eV and 25%, with differences under 50% off and 85% right in sign). Trends between faces are barely tested. No measured case had a halogen, a precursor or a large ligand, or was on Mo or a compound.", "In all 26 whole reactions that were checked against tabulated enthalpies (of metal halides, carbonyls and RuO₄), all four methods put the way from the gaseous precursor to the film too far uphill, by a mean 1.6 to 1.9 eV a molecule (47% to 57% of the mean size). Their spread doesn't show this error, and how it's shared among the steps is unknown.", "That check is of clean faces. Among spectators only two values were checked, water's binding among O on Ru and CO's barrier to burning among O on Rh (with 0.44 of a layer, against the measured 0.5), and the mean absolute error was 0.18 eV (20% of the mean size) in rev-vdW-DF2, 0.33 (37%) in r²SCAN+rVV10, 0.18 (21%) in optB88-vdW and 0.27 (30%) in RPBE. These are too few for a pass.", "A lower arrangement may exist. A fragment that is no step's reactant has seldom had such a start.", "Of 161 random states and tops on covered faces, a search twice as long from another seed found one lower by over 0.1 eV for 29 (18%), by 1.12 eV at most, and only a higher one for 25. It found one for 1 of the 2 that had none.", "In 14 random cases with no spin in the narrower cells, VASP's r²SCAN+rVV10 gave the saddles' heights over their two ends within 0.008 eV of this program's on average (1.0% of their mean size), and 0.04 eV at worst."], "search": "The learned potential PET-MAD relaxed 112 starts, and then 96 changes to the lowest. Another learned potential relaxed the lowest again, with more starts. DFT relaxed 2 of the proposed structures.", "reaction": "Ru(solid) + 5 CH4(g) → Ru(Cp)* + 7.5 H2(g)", "its_energy_eV": {"covered": {"rev-vdW-DF2": 3.65, "r²SCAN+rVV10": 3.97, "optB88-vdW": 3.63, "RPBE": 4.64, "range": "1.01 eV, 25% of their mean size (0.34 eV without RPBE)", "signs": "agree"}, "clean": {"rev-vdW-DF2": 4.78, "r²SCAN+rVV10": 5.6, "optB88-vdW": 4.68, "RPBE": 5.67}}, "rise_from_the_clean_face_eV": {"rev-vdW-DF2": -1.13, "r²SCAN+rVV10": -1.63, "optB88-vdW": -1.05, "RPBE": -1.04, "range": "0.59 eV, 49% of their mean size (0.58 eV without RPBE)", "signs": "agree"}, "in_rev-vdW-DF2": {"bonded": "Ru to 5 Al", "bonded_on_the_clean_face": "Ru to 4 Al and 1 Ru", "bonds_to_the_slab_Å": {"Ru1–Al(l)": [2.48, 2.49, 2.51, 2.52], "Ru1–Al(s)": [2.9]}, "own_bonds_Å": {"Ru1–C2": 2.26, "Ru1–C4": 2.25, "C2–C4": 1.43, "Ru1–C6": 2.24, "C4–C6": 1.43, "Ru1–C8": 2.27, "C6–C8": 1.43, "Ru1–C10": 2.27, "C2–C10": 1.43, "C8–C10": 1.43}, "bader_charge_e": -2.37, "bader_charges_e": {"Ru1": -2.15, "C2": -0.1, "C4": -0.1, "C6": -0.1, "C8": -0.1, "C10": -0.1}, "work_function_eV": {"the_layer_alone": 4.17, "with_it": 3.56}, "wavenumbers_cm-1": "33 54 63 139 157 174 331 335 340 566 570 791 800 803 805 806 873 879 983 985 1038 1039 1093 1240 1333 1334 1396 1397 3130 3133 3143 3146 3155", "structure_Å": "Ru1 0.00 0.00 2.97; C2 -1.24 0.22 4.84; H3 -2.32 0.37 4.87; C4 -0.57 -1.05 4.87; H5 -1.05 -2.02 4.92; C6 0.84 -0.80 4.89; H7 1.62 -1.55 4.96; C8 1.04 0.62 4.88; H9 1.99 1.14 4.94; C10 -0.25 1.25 4.85; H11 -0.44 2.32 4.89; Al(s) 0.02 -0.01 0.07; Al(l) 2.19 0.30 1.77; Al(l) 0.57 -2.13 1.77; Al(l) -2.02 -0.79 1.75; Al(l) -0.05 2.17 1.75"}, "run_times": ["a search for a fragment's layers with the learned potential PET-MAD (108 atoms): 731 s on 16 vCPUs (AMD EPYC).", "anneals by molecular dynamics, and relaxations with a learned potential, and not DFT (92 atoms): 118 s on one shared H100.", "relaxations with a learned potential, and not DFT, 2 runs (92 to 103 atoms): 1 to 11 s each on one shared H100.", "rev-vdW-DF2 relaxation of a slab in our DFT code, 7 runs (92 to 103 atoms): 37 to 629 s each on 16 vCPUs (AMD EPYC, Intel Xeon).", "rev-vdW-DF2 single point on a slab in our DFT code, with a search for lower electronic states, 4 runs (92 to 103 atoms): 19 to 708 s each on 16 vCPUs (AMD EPYC, Intel Xeon).", "a search for a fragment's poses with the learned potential PET-MAD (103 atoms): 510 s on 16 vCPUs (AMD EPYC).", "r²SCAN+rVV10 single point on a slab in our DFT code, with a search for lower electronic states, 2 runs (92 to 103 atoms): 123 to 193 s each on 16 vCPUs (AMD EPYC, Intel Xeon).", "optB88-vdW single point on a slab in our DFT code, with a search for lower electronic states, 2 runs (92 to 103 atoms): 40 to 120 s each on 16 vCPUs (AMD EPYC, Intel Xeon).", "RPBE single point on a slab in our DFT code, with a search for lower electronic states, 2 runs (92 to 103 atoms): 49 to 50 s each on 16 vCPUs (Intel Xeon).", "rev-vdW-DF2 force constants of an adsorbate by finite differences in our DFT code, 2 runs (103 atoms): 635 to 1,708 s each on 16 vCPUs (AMD EPYC, Intel Xeon)."]}